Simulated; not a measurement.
{"series": "The step along [-12-10] between (10-10) terraces, on the (30-31) faces of hcp crystals", "what_changes": "the crystal", "about": "These values are gathered from the members' own records, and the series may have further members that aren't given here. A pair of members is compared in the methods that have both. The methods disagree on it if two put it in opposite orders, each by more than any stated margin, and it's otherwise too close to tell if one is within that margin. Signs are counted likewise. A percentage is null where the mean size is within the margin. Agreement between methods doesn't show that they're right.", "quantities": [{"quantity": "the step's energy, in meV/Å, with its lowest ending", "methods_and_checks": [{"for": ["Co"], "about": "Single points in VASP on PBEsol's structures, each stretched to the method's own bulk lattice, at 0 K and with no reconstruction. The slabs are about 18 Å thick, with 0.3 eV of smearing. The method missed our check against 13 measured step energies: r²SCAN+rVV10 was within 20% on Cu, Ag, Pt and Pb, but far off on TiN(111) and Nb(110). Its dipoles were 28% and 76% under two measured ones. For cobalt, r²SCAN+rVV10 may be unreliable. Unlike PBEsol, RPBE and the LDA, it puts the fcc crystal below the hcp one in our runs, and its energies of steps on fcc Co(100) are 53 to 71% above PBEsol's."}, {"for": ["Ru"], "about": "Single points in VASP on PBEsol's structures, each stretched to the method's own bulk lattice, at 0 K and with no reconstruction. The slabs are about 18 Å thick, with 0.3 eV of smearing. The method missed our check against 13 measured step energies: r²SCAN+rVV10 was within 20% on Cu, Ag, Pt and Pb, but far off on TiN(111) and Nb(110). Its dipoles were 28% and 76% under two measured ones."}], "members": [{"member": "Co", "r²SCAN+rVV10": 129.6, "PBEsol": 129.8, "RPBE": 106.5, "LDA": 137.5}, {"member": "Ru", "r²SCAN+rVV10": 108.2, "PBEsol": 100.7, "RPBE": 80.5, "LDA": 105.6}], "agreement": {"margin": 3.0, "all methods": {"on_each_member's_sign": {"agree": 2, "disagree": 0}, "on_each_pair's_order": {"agree": 1, "disagree": 0}}, "PBEsol against r²SCAN+rVV10": {"on_each_member's_sign": {"agree": 2, "disagree": 0}, "on_each_pair's_order": {"agree": 1, "disagree": 0}, "mean_difference": -3.65, "mean_absolute_difference_as_percent_of_the_mean_size": 3.2, "mean_absolute_difference_in_changes_between_members_as_percent_of_their_mean_size": 36.0}, "RPBE against r²SCAN+rVV10": {"on_each_member's_sign": {"agree": 2, "disagree": 0}, "on_each_pair's_order": {"agree": 1, "disagree": 0}, "mean_difference": -25.4, "mean_absolute_difference_as_percent_of_the_mean_size": 21.4, "mean_absolute_difference_in_changes_between_members_as_percent_of_their_mean_size": 21.5}, "LDA against r²SCAN+rVV10": {"on_each_member's_sign": {"agree": 2, "disagree": 0}, "on_each_pair's_order": {"agree": 1, "disagree": 0}, "mean_difference": 2.65, "mean_absolute_difference_as_percent_of_the_mean_size": 4.4, "mean_absolute_difference_in_changes_between_members_as_percent_of_their_mean_size": 49.1}}}, {"quantity": "the step's dipole, in debye for each period, with its lowest ending", "methods_and_checks": [{"for": ["Co"], "about": "Single points in VASP on PBEsol's structures, each stretched to the method's own bulk lattice, at 0 K and with no reconstruction. The slabs are about 18 Å thick, with 0.3 eV of smearing. The method missed our check against 13 measured step energies: r²SCAN+rVV10 was within 20% on Cu, Ag, Pt and Pb, but far off on TiN(111) and Nb(110). Its dipoles were 28% and 76% under two measured ones. For cobalt, r²SCAN+rVV10 may be unreliable. Unlike PBEsol, RPBE and the LDA, it puts the fcc crystal below the hcp one in our runs, and its energies of steps on fcc Co(100) are 53 to 71% above PBEsol's."}, {"for": ["Ru"], "about": "Single points in VASP on PBEsol's structures, each stretched to the method's own bulk lattice, at 0 K and with no reconstruction. The slabs are about 18 Å thick, with 0.3 eV of smearing. The method missed our check against 13 measured step energies: r²SCAN+rVV10 was within 20% on Cu, Ag, Pt and Pb, but far off on TiN(111) and Nb(110). Its dipoles were 28% and 76% under two measured ones."}], "members": [{"member": "Co", "r²SCAN+rVV10": -0.016, "PBEsol": -0.022, "RPBE": -0.016, "LDA": -0.025}, {"member": "Ru", "r²SCAN+rVV10": -0.036, "PBEsol": -0.031, "RPBE": -0.029, "LDA": -0.03}], "agreement": {"margin": 0.02, "all methods": {"on_each_member's_sign": {"agree": 1, "disagree": 0, "too_close_to_tell": 1}, "on_each_pair's_order": {"agree": 0, "disagree": 0, "too_close_to_tell": 1}}, "PBEsol against r²SCAN+rVV10": {"on_each_member's_sign": {"agree": 1, "disagree": 0, "too_close_to_tell": 1}, "on_each_pair's_order": {"agree": 0, "disagree": 0, "too_close_to_tell": 1}, "mean_difference": -0.0005, "mean_absolute_difference_as_percent_of_the_mean_size": 21.2, "mean_absolute_difference_in_changes_between_members_as_percent_of_their_mean_size": null}, "RPBE against r²SCAN+rVV10": {"on_each_member's_sign": {"agree": 1, "disagree": 0, "too_close_to_tell": 1}, "on_each_pair's_order": {"agree": 0, "disagree": 0, "too_close_to_tell": 1}, "mean_difference": 0.0035, "mean_absolute_difference_as_percent_of_the_mean_size": 13.5, "mean_absolute_difference_in_changes_between_members_as_percent_of_their_mean_size": null}, "LDA against r²SCAN+rVV10": {"on_each_member's_sign": {"agree": 1, "disagree": 0, "too_close_to_tell": 1}, "on_each_pair's_order": {"agree": 0, "disagree": 0, "too_close_to_tell": 1}, "mean_difference": -0.0015, "mean_absolute_difference_as_percent_of_the_mean_size": 28.8, "mean_absolute_difference_in_changes_between_members_as_percent_of_their_mean_size": null}}}]}